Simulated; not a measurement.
{"material": "amorphous Ta₆₂Si₃₈ oxide", "family": "optical oxide films and glasses", "design": {"base": "Ta", "second": "Si", "second_percent": 38, "third": null, "third_percent": 0, "fourth": null, "fourth_percent": 0}, "nominal_atomic_percent": {"O": 69.79, "Si": 11.48, "Ta": 18.73}, "method": "One cell of this glass, which learned potentials quenched from the melt and DFT then relaxed. One cell's values scatter about the glass's. Springs kept the hot anions from pairing. So fast a quench leaves more disorder than a real glass has, and the composition may really crystallise or unmix. VASP then calculated the cells in r²SCAN+rVV10 at one k-point, without spin. A cell counts as relaxed if no force is over 0.15 eV/Å. A learned potential proposes how the ions follow a strain or a field, and directions in which it slides are pinned. That can leave one cell's modulus a fifth too high. The moduli are Voigt's averages, an upper bound. Neighbours are counted within 1.32 times the cation's usual distance to its three nearest anions, and their means are over the cations. The mean bond length averages each kind of bond's median. The formation energy is from the elements' crystals and molecules, whose runs had their own cutoff and k-meshes, with no correction. The electrons' responses are plain r²SCAN's. The spectrum is of independent electrons on a finer mesh, with the empty bands raised by HSE06's shift. Tauc's line is fitted where α is 30,000 to 200,000 per cm, and no gap is given where it ends well below the cells' lowest transitions. The index is at 633 nm, from ε∞ in a finite field, with that spectrum's dispersion.", "check_against_measurements": {"summary": "Against measurements on dense films and bulk glasses of oxides and oxynitrides, this method's mean error, and its root-mean-square error in a change, were: density 1% low and 5% (45 cases); Young's modulus 18% low and 21% (29 cases); index 1% high and 3% (34 cases); dielectric constant κ 3% low and 37% (76 cases); Tauc gap 13% low and 23% (31 cases, and 1 with no value). Over amorphous materials of all sorts, they were 1% high and 2% for 50 bond lengths, and 1% high and 13% for 53 coordination numbers. No formation energy or thermal conductivity was compared.", "properties": {"density": {"bar": "met", "least_change_taken_as_resolved": "12%"}, "Young's modulus": {"bar": "missed, with an error in a change of 21% (23% among films), against a bar of 11% and 64% for predicting no change", "least_change_taken_as_resolved": "26%"}, "refractive index": {"bar": "missed, with an error in a change of 4.1% among films, against a bar of 3.5% and 19% for predicting no change", "least_change_taken_as_resolved": "7%"}, "dielectric constant κ": {"bar": "missed, with an error in a change of 37% (45% among films), against a bar of 15% and 90% for predicting no change", "least_change_taken_as_resolved": "57%"}, "Tauc gap": {"bar": "missed, with an error in a change of 23%, against a bar of 9% and 39% for predicting no change", "least_change_taken_as_resolved": "26%"}, "mean bond length": {"bar": "missed, with an error in a change of 2.7% among films, against a bar of 2% and 22% for predicting no change", "least_change_taken_as_resolved": "4%"}, "mean coordination number": {"bar": "missed, with an error in a change of 13% (15% among films), against a bar of 10% and 69% for predicting no change", "least_change_taken_as_resolved": "17%"}}}, "atoms_in_the_cell": {"O": 67, "Si": 11, "Ta": 18}, "density_g_per_cm3": 5.411, "youngs_modulus_gpa": 76.508, "mean_coordination": 4.966, "mean_bond_length_angstrom": 1.849, "formation_energy_ev_per_atom": -2.968, "static_dielectric_constant": 11.014, "refractive_index": 1.852, "tauc_gap_ev": 4.917, "bulk_modulus_gpa": 44.205, "shear_modulus_gpa": 31.575, "electronic_dielectric_constant": 3.314, "hse06_gap_between_levels_at_gamma_ev": 4.26, "failures": [], "structure_from_the_learned_potential": {"cubic_cell_side_angstrom": 11.27, "positions_angstrom": {"O": [[0.209, 3.814, 1.851], [8.614, 5.179, 9.575], [6.714, 3.052, 4.36], [0.165, 6.347, 7.94], [3.886, 5.782, 7.619], [11.24, 6.123, 10.618], [6.004, 6.91, 5.78], [3.849, 2.968, 7.078], [9.674, 4.344, 7.284], [2.763, 10.404, 9.73], [8.757, 10.798, 8.719], [1.139, 4.511, 6.648], [9.209, 4.951, 1.051], [6.687, 10.412, 6.782], [4.437, 10.919, 5.277], [0.795, 10.248, 6.783], [1.394, 8.168, 0.47], [7.73, 5.405, 4.074], [7.869, 11.267, 3.622], [10.767, 0.111, 4.129], [1.815, 9.216, 2.907], [2.016, 5.533, 0.874], [4.465, 3.92, 2.594], [0.1, 10.085, 1.188], [2.711, 0.395, 3.409], [0.193, 1.996, 6.971], [5.717, 2.638, 0.551], [2.163, 7.613, 7.198], [2.128, 1.213, 5.734], [0.41, 8.945, 9.392], [8.691, 2.023, 8.4], [8.984, 10.423, 0.073], [4.338, 9.85, 2.504], [2.459, 10.88, 0.897], [5.303, 6.494, 3.042], [9.548, 2.388, 11.169], [2.117, 4.885, 3.397], [4.424, 0.035, 7.827], [8.031, 7.585, 10.803], [7.261, 0.958, 10.475], [10.532, 6.07, 5.462], [6.54, 3.211, 9.413], [2.37, 6.647, 9.832], [9.689, 1.188, 2.142], [6.559, 1.711, 6.784], [6.812, 4.29, 6.977], [10.021, 7.766, 0.952], [6.789, 9.914, 1.357], [3.316, 7.011, 4.785], [9.524, 3.414, 3.717], [4.39, 2.14, 4.721], [7.642, 7.599, 2.272], [5.442, 0.929, 2.715], [0.318, 6.545, 2.472], [6.236, 8.993, 4.198], [4.525, 8.897, 6.977], [4.626, 1.256, 10.012], [9.5, 9.623, 2.581], [8.52, 7.779, 4.895], [11.175, 0.235, 10.23], [9.487, 0.355, 6.225], [7.648, 3.367, 2.176], [2.336, 1.368, 8.666], [11.019, 8.383, 4.258], [4.647, 4.734, 5.247], [10.202, 8.325, 6.745], [2.016, 3.974, 8.898]], "Si": [[2.826, 10.384, 2.383], [10.905, 5.231, 6.783], [8.004, 3.891, 3.759], [3.43, 0.852, 4.764], [10.042, 7.616, 5.266], [5.062, 10.382, 6.694], [1.427, 6.671, 11.157], [6.035, 1.99, 10.367], [1.097, 5.163, 2.188], [3.569, 0.386, 9.147], [9.419, 11.183, 3.13]], "Ta": [[5.802, 2.689, 2.393], [6.111, 10.396, 2.986], [1.991, 2.688, 7.434], [8.344, 8.803, 0.964], [6.948, 7.183, 3.987], [4.298, 7.158, 6.339], [8.038, 3.847, 8.334], [9.745, 3.061, 1.688], [5.484, 3.105, 6.068], [2.114, 5.741, 8.24], [7.998, 0.448, 7.294], [0.567, 8.517, 7.637], [0.125, 8.507, 2.356], [3.928, 5.44, 3.714], [9.395, 6.191, 11.018], [1.129, 10.187, 10.903], [0.134, 0.463, 5.875], [9.21, 0.631, 10.289]]}}, "structure_relaxed_by_dft": {"cubic_cell_side_angstrom": 11.248, "positions_angstrom": {"O": [[0.202, 3.811, 1.84], [8.601, 5.142, 9.555], [6.703, 3.058, 4.365], [0.162, 6.333, 7.932], [3.893, 5.752, 7.619], [11.229, 6.078, 10.616], [5.988, 6.904, 5.767], [3.858, 2.936, 7.06], [9.654, 4.314, 7.265], [2.766, 10.357, 9.714], [8.729, 10.76, 8.707], [1.139, 4.49, 6.641], [9.173, 4.951, 1.068], [6.684, 10.394, 6.752], [4.467, 10.95, 5.252], [0.823, 10.208, 6.745], [1.384, 8.155, 0.468], [7.713, 5.395, 4.03], [7.854, 0.008, 3.633], [10.754, 0.11, 4.093], [1.805, 9.197, 2.906], [2.029, 5.549, 0.929], [4.438, 3.958, 2.556], [0.091, 10.082, 1.188], [2.704, 0.401, 3.401], [0.199, 1.968, 6.967], [5.706, 2.643, 0.582], [2.174, 7.577, 7.179], [2.152, 1.226, 5.724], [0.395, 8.926, 9.375], [8.698, 2.0, 8.399], [8.975, 10.409, 0.071], [4.328, 9.815, 2.507], [2.454, 10.856, 0.895], [5.273, 6.511, 3.029], [9.535, 2.419, 11.122], [2.071, 4.868, 3.442], [4.423, 0.037, 7.814], [8.013, 7.571, 10.767], [7.263, 0.966, 10.484], [10.508, 6.063, 5.458], [6.519, 3.192, 9.396], [2.381, 6.618, 9.829], [9.651, 1.177, 2.101], [6.581, 1.735, 6.763], [6.786, 4.328, 6.969], [10.006, 7.756, 0.931], [6.766, 9.912, 1.337], [3.29, 7.023, 4.758], [9.524, 3.391, 3.72], [4.394, 2.193, 4.647], [7.618, 7.597, 2.263], [5.415, 0.917, 2.69], [0.275, 6.53, 2.485], [6.22, 8.987, 4.208], [4.497, 8.891, 6.923], [4.629, 1.231, 10.02], [9.472, 9.602, 2.572], [8.49, 7.766, 4.889], [11.157, 0.24, 10.202], [9.517, 0.321, 6.217], [7.639, 3.329, 2.182], [2.34, 1.348, 8.673], [10.991, 8.385, 4.266], [4.624, 4.753, 5.238], [10.165, 8.313, 6.752], [2.028, 3.946, 8.892]], "Si": [[2.821, 10.363, 2.384], [10.884, 5.215, 6.774], [8.007, 3.874, 3.756], [3.448, 0.891, 4.734], [10.011, 7.61, 5.269], [5.06, 10.371, 6.668], [1.431, 6.647, 11.144], [6.024, 1.985, 10.382], [1.073, 5.154, 2.214], [3.576, 0.368, 9.145], [9.399, 11.171, 3.113]], "Ta": [[5.765, 2.694, 2.435], [6.103, 10.38, 2.979], [1.982, 2.66, 7.434], [8.323, 8.796, 0.947], [6.918, 7.17, 3.977], [4.269, 7.136, 6.321], [8.015, 3.826, 8.319], [9.711, 3.06, 1.664], [5.483, 3.131, 6.071], [2.118, 5.713, 8.228], [8.009, 0.431, 7.267], [0.567, 8.485, 7.62], [0.108, 8.5, 2.359], [3.895, 5.445, 3.693], [9.374, 6.18, 10.994], [1.129, 10.15, 10.882], [0.175, 0.451, 5.831], [9.207, 0.64, 10.255]]}}, "run_times": ["melt and quench on the learned potential PET-MAD-S 1.6 (with VASP's single points, to correct its pressure), 6 runs (96 atoms): 4,635 to 9,447 s each on 4 vCPUs (AMD EPYC).", "r²SCAN+rVV10 relaxation in VASP, 6 runs (96 atoms): 277 to 1,015 s each on 16 vCPUs (AMD EPYC, Intel Xeon).", "r²SCAN response to a field in VASP, 4 runs (96 atoms): 1,302 to 2,340 s each on 16 vCPUs (AMD EPYC, Intel Xeon).", "r²SCAN+rVV10 force constants in VASP, 4 runs (96 atoms): 467 to 1,002 s each on 16 vCPUs (AMD EPYC, Intel Xeon).", "r²SCAN+rVV10 elastic constants in VASP, 6 runs (96 atoms): 687 to 1,251 s each on 16 vCPUs (AMD EPYC, Intel Xeon).", "HSE06 levels in VASP, 4 runs (96 atoms): 182 to 342 s each on 16 vCPUs (AMD EPYC, Intel Xeon).", "r²SCAN optical spectrum in VASP, 4 runs (96 atoms): 544 to 1,192 s each on 16 vCPUs (AMD EPYC, Intel Xeon).", "r²SCAN response to a field in VASP (again, by damped steps, as the Born charges had missed their sum rule), 2 runs (96 atoms): 2,467 to 3,139 s each on 16 vCPUs (AMD EPYC, Intel Xeon)."]}